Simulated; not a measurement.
{"formula": "Cs2PdTeO6", "space_group": "P-3m1", "property": "refractive index and optical absorption", "method": {"name": "r²SCAN by independent particles, moved to HSE06's gap, without excitons, local fields, phonons or spin–orbit coupling", "program": "dft", "known_error": "In our tests on 54 crystals with direct gaps over 1.2 eV, it missed the refractive index measured below the gap by 3% on average, while Abbe numbers were about a quarter too high, and absorption near the edge was often only half the measured."}, "notes": ["If p, d or f levels of Te form a band edge, spin–orbit coupling mixes them, which can brighten a weak or forbidden transition, though not one that parity forbids.", "If this gap lies between the filled and the empty d levels of Pd, excitations within that shell can absorb light far below it.", "The onsets share the error of HSE06's gap. We have no test on such crystals, and in our tests on nine compounds of Pd, Pt or Ir without moments, none an oxide, fluoride or chloride, HSE06 missed the measured gap by 0.3 eV on average, either way.", "Coordinates of k are in the reciprocal axes of the conventional cell.", "The remaining notes are on the crystal's structure and ground state.", "In our tests on compounds of Rh, Ir, Pd, Pt or Au with oxygen or a halogen, the gap in r²SCAN was typically 30 to 50% narrower than HSE06's, which may itself be too wide."], "values": {"refractive_index_at_long_wavelengths": 1.94, "electronic_permittivity": 3.76, "refractive_index_at_589_nm": 2.01, "refractive_index_at_589_nm_by_polarisation": {"across c": 1.86, "along c": 2.29}, "birefringence_at_long_wavelengths": 0.349, "birefringence_at_589_nm": 0.421, "abbe_number": 16, "onset_of_direct_absorption_at_1_per_μm_eV": 4.03, "onset_above_band_gap_eV": 0.25, "onset_of_direct_absorption_at_10_per_μm_eV": 4.09, "direct_absorption_at_589_nm_per_μm": 0, "efficiency_of_an_ideal_solar_cell_0.5_μm_thick_by_direct_absorption_percent": 0.0}, "structure": {"cell": {"a": 6.446, "c": 5.348}, "sites": [["Cs", "2d", "1/3", "2/3", 0.2009], ["Pd", "1a", 0, 0, 0], ["Te", "1b", 0, 0, 0.5], ["O", "6i", 0.1321, 0.8679, 0.7386]], "relaxed_in": "r²SCAN", "starting_structure": "a calculated one from the Alexandria database"}, "ground_state": {"method": "r²SCAN", "program": "dft", "energy_above_hull_meV_per_atom": 0, "magnetic_order": "none"}, "notes_on_the_results": {"notes": ["Every transition is moved up by 1.30 eV, which makes the least direct gap 4.03 eV, as in HSE06. The band gap in HSE06 is 3.78 eV, and without phonons nothing is absorbed between the two.", "The transition across r²SCAN's least direct gap, at a point near k = (0.49, 0, 0.31), is forbidden or nearly so: its Kane energy 2|p|²/m is under 0.01 eV. The first transition at that point whose mean Kane energy is 1 eV or more lies 2.18 eV higher. But absorption is strong just above that gap, so the transition across the least direct gap doesn't describe the edge.", "The polarisations' onsets lie close together: their spread, from where one reaches 1 per μm to where all do, is 0.02 eV.", "Up to 11 eV, the mean ε₂, smoothed by 0.1 eV, has 5 peaks, of which the lowest in energy and the most prominent are 5.9 at 4.5 eV, 10 at 6.2 eV, 3.6 at 7.2 eV and 3.3 at 10.3 eV."]}, "run_times": {"this_property": ["HSE06 single point with band energies (10 atoms, 60 k-points, bands at 4 k-points): 17 s on 16 vCPUs (Intel Xeon).", "r²SCAN single point with independent-particle optics (10 atoms, 150 k-points, 87 bands, k·p interpolation between the k-points): 36 s on 4 vCPUs (Intel Xeon).", "r²SCAN single point with independent-particle optics (10 atoms, 150 k-points, 1 k-point for the optics, 24 empty bands): 17 s on 4 vCPUs (Intel Xeon).", "Together these used 8.1 vCPU-minutes."]}}